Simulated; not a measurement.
{"formula": "LiGaTe2", "space_group": "I-42d", "property": "piezoelectric response", "method": {"name": "r²SCAN+rVV10, from the Berry phases and stresses of strained cells, the Born charges and the vibrations at Γ, at 0 K, with the response to a field in r²SCAN", "program": "dft", "known_error": "In our tests of r²SCAN on three crystals like wurtzite, d₃₃ was 2 to 20% from the measured one, and a soft crystal's coefficients, or those whose electrons' and atoms' parts largely cancel, can be much further off."}, "notes": ["The coefficients are the independent ones of one domain, in Voigt's notation, with x along a and y in the plane of a and b. e is for a held strain, and d for a free crystal. Both change sign in the inverted crystal.", "The values leave out spin–orbit coupling.", "The remaining notes are on the crystal's structure and ground state.", "The gap in r²SCAN+rVV10 is typically 20 to 30% too narrow, by our tests.", "With spin–orbit coupling a gap in r²SCAN+rVV10 is usually too narrow, so it needn't be nearer the real one than the gap without."], "caution": "Some of these results are doubtful; see the notes after them.", "values": {"largest_longitudinal_e_C_per_m2": 0.01, "largest_longitudinal_d_pC_per_N": 0.3, "largest_shear_d_pC_per_N": 1.6, "size_of_hydrostatic_d_pC_per_N": 0.0, "largest_longitudinal_g_mV_m_per_N": 3.3, "largest_thickness_coupling_k2_percent": 0.0, "largest_shear_thickness_coupling_k2_percent": 0.0, "largest_clamped_film_e31f_C_per_m2": 0.02, "largest_harvesting_figure_GPa": 0.01, "e_C_per_m2": {"e14": 0.0, "e36": 0.02}, "d_pC_per_N": {"d14": -0.1, "d36": 1.6}, "elastic_constants_GPa": {"C11": 44.5, "C12": 20.5, "C13": 27.8, "C33": 44.3, "C44": 21.8, "C66": 15.2}}, "structure": {"cell": {"a": 6.335, "c": 11.754}, "sites": [["Li", "4a", 0, 0, 0], ["Ga", "4b", 0, 0, 0.5], ["Te", "8d", 0.2654, 0.25, 0.125]], "relaxed_in": "r²SCAN+rVV10", "starting_structure": "a calculated one from the Materials Project"}, "ground_state": {"method": "r²SCAN+rVV10", "program": "dft", "energy_above_hull_meV_per_atom": 0, "magnetic_order": "none"}, "notes_on_the_results": {"notes": ["The longitudinal e is largest in size along (x, y, z) = (0.58, 0.58, 0.58), at +0.01 C/m². Of that, −0.50 comes from the electrons with the atoms held, and +0.51 from the atoms' shifts.", "A plate's most nearly longitudinal thickness vibration has a coupling k² of under 0.1%, however the plate is cut. A shear thickness vibration's k² is under 0.1% in any cut.", "In a film that its substrate holds in the plane, the transverse coefficient e₃₁,f, which is the charge on its faces for a stretch in the plane, is up to 0.02 C/m² in size, with the film's normal along c. The harvesting figure e₃₁,f²/ε is under 0.1 GPa.", "In size, the largest longitudinal d is 0.3 pC/N, along (x, y, z) = (0.58, 0.58, 0.58). The largest voltage coefficient g of a plate with electrodes on its faces, which is d over the free crystal's permittivity, both along its normal, is 3.3 mV m/N, along (x, y, z) = (0.58, 0.58, 0.56). The largest shear coefficient of any cut is 1.6 pC/N in size, with the field along c, and the shear in the plane normal to the field. The crystal isn't polar, so an equal pressure on all sides gives no polarisation.", "No total e here reaches 0.1 C/m², and two programs' values can differ by 0.02 C/m², so e and the figures that follow from it are rough."]}, "run_times": {"this_property": ["r²SCAN+rVV10 finite-difference Γ-point phonons with their ground state (8 atoms, 75 k-points): 34 s on 16 vCPUs (AMD EPYC).", "r²SCAN DFPT permittivity and Born charges with their ground state (8 atoms, 75 k-points, further k-points of its own for the field's response): 29 s on 4 vCPUs (Intel Xeon 6975P-C).", "r²SCAN+rVV10 single point with Berry-phase polarisation, 5 runs (8 atoms, 4×4×4 k-mesh): 15 to 19 s each on 4 vCPUs (AMD EPYC), summing to 80 s.", "Together these used 16 vCPU-minutes."]}}